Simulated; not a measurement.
{"formula": "Na3Sc2RhO6", "space_group": "C2/m", "property": "Bader charges", "method": {"name": "r²SCAN, with Bader's analysis of the density", "program": "our DFT code", "known_error": "In our tests on over 100 crystals, our DFT code's and VASP's mean charges of an element differed by 0.01 e in the median, and by about 0.3 e at most, in perchlorates, where our DFT code's match a calculation with all the electrons."}, "notes": ["A Bader charge is not an oxidation state: in a salt it's usually smaller, and in an alloy it also counts how the atoms share the space.", "Our own script averages the atoms' charges, and gives any maximum of the density on a bond between two like atoms of a non-metal or metalloid to those atoms.", "The remaining notes are on the crystal's structure and ground state.", "In our tests on compounds of Rh, Ir, Pd, Pt or Au with oxygen or a halogen, the gap in r²SCAN was typically 30 to 50% narrower than HSE06's, which may itself be too wide."], "values": {"mean_charges_e": {"Na": 0.86, "Sc": 2.05, "Rh": 1.23, "O": -1.32}, "mean_basin_volumes_Å3": {"Na": 7.7, "Sc": 8.2, "Rh": 12.7, "O": 13.8}}, "structure": {"cell": {"a": 5.372, "b": 9.297, "c": 5.687, "beta": 108.25}, "sites": [["Na", "2a", 0, 0, 0], ["Na", "4g", 0, 0.3378, 0], ["Sc", "4h", 0, 0.1669, 0.5], ["Rh", "2d", 0, 0.5, 0.5], ["O", "4i", 0.237, 0, 0.7079], ["O", "8j", 0.2355, 0.3341, 0.7092]], "relaxed_in": "r²SCAN", "starting_structure": "a calculated one from the Alexandria database"}, "ground_state": {"method": "r²SCAN", "program": "our DFT code", "energy_above_hull_meV_per_atom": 8, "magnetic_order": "none"}, "run_times": {"this_property": ["Our DFT code, r²SCAN single point with Bader charges (12 atoms, 294 k-points): 30 s on 4 vCPUs (Intel Xeon)."]}}